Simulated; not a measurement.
{"formula": "SrZrO3", "space_group": "Cmcm", "property": "large polarons", "method": {"name": "r²SCAN, by Fröhlich's model and Feynman's solution of it, from the band masses, the Born charges and the vibrations at Γ", "program": "dft", "known_error": "In our tests on six simple semiconductors and halides, the electrons' coupling lay within 20% of the value that follows from measurements in five (listed by Devreese, arXiv:cond-mat/0004497) and was half of it in CuCl (whose measured phonon we took from memory), and holes, edges of d or f bands and compounds of Pb, Bi or Po weren't tested."}, "notes": ["Masses are in electron masses, at the polar phonons' energy from each band edge, and α is the Fröhlich coupling. The model leaves out short-range forces, which can trap a carrier whatever its α.", "Here k is in the reciprocal vectors of the cell that is given.", "The remaining notes are on the crystal's structure and ground state.", "A real form can lie above another if it is made at high pressure or temperature. DFT can also misrank two forms, as r²SCAN puts rutile above anatase, and hcp Co above bcc.", "The gap in r²SCAN is typically 20 to 30% too narrow, by our tests."], "caution": "Some of these results are doubtful; see the notes after them.", "values": {"electron_frohlich_coupling": null, "electron_polaron_binding_meV": null, "electron_polaron_mass_m_e": null, "hole_frohlich_coupling": null, "hole_polaron_binding_meV": null, "hole_polaron_mass_m_e": null, "mean_longitudinal_polar_phonon_meV": null}, "structure": {"cell": {"a": 8.176, "b": 8.267, "c": 8.24}, "sites": [["Sr", "4c", 0, 0.0062, 0.25], ["Sr", "4c", 0, 0.5115, 0.25], ["Zr", "8d", 0.25, 0.25, 0], ["O", "8e", 0.2091, 0, 0], ["O", "8f", 0, 0.2879, 0.0446], ["O", "8g", 0.2033, 0.7453, 0.25]], "relaxed_in": "r²SCAN", "starting_structure": "a calculated one from the Materials Project"}, "ground_state": {"method": "r²SCAN", "program": "dft", "energy_above_hull_meV_per_atom": 7, "magnetic_order": "none"}, "notes_on_the_results": {"notes": ["A vibration at Γ is imaginary, at 81i cm⁻¹, so the crystal would distort. That vibration's kinetic energy is 78% O and 22% Sr.", "ε∞ is 4.24. What follows is for the undistorted crystal, and leaves out any vibration that stays imaginary with the long wave's own field. By the others, 1/ε∞ − 1/ε₀, as a mean over directions, is 0.215. The longitudinal polar modes that screen most lie between 47 and 90 meV. Of all this, only ε∞ counts as a value.", "Electrons, at Γ: the conductivity mass is 0.64, and α uses ⟨√m⟩² = 0.72. Summed over the polar modes, α is 2.63, and with a mean phonon of 69 meV the length √(ħ/2mω) is 8.7 Å. The polaron is bound by 189 meV, and its mass is 1.2. With the band's anisotropy, the coupling is taken to add to the polaron's mass as α = 3.10 would in a round band. By direction and band, the masses run from about 0.44 to 2.3 or more, so one mass stands for them only roughly. None of these numbers for the electrons counts as a value, since the crystal would distort.", "Holes, at a point near k = (0.33, 0, 0): the conductivity mass is 2.0, and α uses ⟨√m⟩² = 2.5. Summed over the polar modes, α is 4.92, and with a mean phonon of 69 meV the length √(ħ/2mω) is 4.7 Å. The polaron is bound by 366 meV, and its mass is 12. With the band's anisotropy, the coupling is taken to add to the polaron's mass as α = 5.86 would in a round band. By direction and band, the masses run from about 1.4 to 13 or more, so one mass stands for them only roughly. The polaron's mass is unsure, since at so strong a coupling it rises steeply with any error in α, and the carrier may trap itself. None of these numbers for the holes counts as a value, since the crystal would distort.", "The remaining notes are on the crystal's structure and ground state.", "The crystal lies 7 meV per atom above another structure of this formula, a measured one (COD 1528398) in space group Pnma."]}, "run_times": {"this_property": ["r²SCAN DFPT Γ-point phonons, permittivity and Born charges with their ground state (20 atoms, 32 k-points, 144-point k-mesh for the field's response in a reduced basis): 3.3 min on 16 vCPUs (AMD EPYC).", "r²SCAN single point with band energies, 2 runs (20 atoms, 32 k-points): 5 s (bands at 56 k-points) and 7 s (bands at 99 k-points) on 16 vCPUs (AMD EPYC).", "r²SCAN single point with band energies, 3 runs (20 atoms, 32 k-points): from 5 s (bands at 1 k-point) to 5 s (bands at 7 k-points) on 4 vCPUs (AMD EPYC), summing to 15 s.", "Together these used 57 vCPU-minutes."]}}